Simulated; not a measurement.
{"formula": "Cd2ZnSe3", "space_group": "Imm2", "property": "point defect", "of": {"defect": "Li on Cd's site"}, "method": {"name": "HSE06 supercell at one k-point, with the atoms held where r²SCAN+rVV10 left them after a search in PBEsol, and corrected for its size", "program": "VASP 6.6.1, with our DFT code for the band gap and the permittivities, and pydefect 0.10.1 for the correction", "known_error": "Only two deep acceptors' levels were checked, which were 0.06 and 0.13 eV deeper than measured; it binds localised holes less deeply than our study in r²SCAN, by up to 2 eV in the widest gaps."}, "notes": ["Charges from +1 to −1 were calculated, in a supercell of 48 atoms whose images lie 10.3 Å apart. There, at one mean-value k-point, away from Γ, VASP relaxed ten defect structures with PBEsol, and then, with r²SCAN+rVV10, the best at each charge that the defect held. A relaxation stops, often at its first step in the second functional, once it is predicted to gain under 4 meV more in the first or 8 meV in the second, and that gain is counted. One that runs out of steps may have up to 50 meV left. The size correction (after Kumagai and Oba) uses a static permittivity of 9.7 to 9.9 by axis.", "This Li has no valence electron left to give once the defect's charge is −1, so at +1 the further holes are on the host's atoms. Only the nearest neighbours are listed, so longer bonds may be left out.", "The remaining notes are on the crystal's structure and ground state.", "The gap in r²SCAN+rVV10 is typically 20 to 30% too narrow, by our tests."], "caution": "Some of these results are doubtful; see the notes after them.", "structure": {"cell": {"a": 4.179, "b": 12.61, "c": 5.976}, "sites": [["Cd", "4d", 0, 0.3367, 0], ["Zn", "2a", 0, 0, 0.0014], ["Se", "2b", 0, 0.5, 0.7237], ["Se", "4d", 0, 0.1586, 0.7676]], "relaxed_in": "r²SCAN+rVV10", "starting_structure": "a calculated one from the Alexandria database"}, "values": {"host_band_gap_eV": 1.71, "stable_charges": [1, 0, -1], "further_charges_may_be_stable": true, "transition_levels": [{"charges": "+1/0", "above_valence_band_eV": 0.03, "below_conduction_band_eV": 1.68}, {"charges": "0/-1", "above_valence_band_eV": 0.06, "below_conduction_band_eV": 1.65, "kind": "shallow acceptor"}]}, "ground_state": {"method": "r²SCAN+rVV10", "program": "our DFT code", "energy_above_hull_meV_per_atom": 8, "magnetic_order": "none"}, "notes_on_the_results": {"notes": ["VASP then ran HSE06 on four of the defect's structures and on the perfect cell, with the atoms held. Those are the states that were stable in r²SCAN or might become so, and the hybrid hasn't tested any other charge. The valence-band top is the perfect cell's highest level, moved by r²SCAN's step from its k-point to the true top, and the gap of 1.7 eV is HSE06's by our DFT code.", "As the Fermi level rises through the gap, the defect's charge goes from +1 to 0, then −1. (+1/0) lies 0.03 eV above the valence-band top and 1.68 eV below the conduction-band bottom. (0/−1) is shallow: no deeper state of its hole was found, and a hydrogen-like model with a calculated band mass of 0.39 free-electron masses binds it by roughly 0.055 eV.", "Counting from the valence-band top, the study from r²SCAN+rVV10's energies, in the same gap, has (0/−1) at 0.10 eV. That study's energy at a charge of 0 isn't plain r²SCAN's, whose self-interaction tends to spread a carrier. The trapped hole's energy is taken from its orbital, as calculated in the same structure without that carrier.", "At a charge of −1, it has 4 Se at 2.51 to 2.54 Å, where Cd had 4 Se at 2.64 Å. At a charge of +1, it has 4 Se at 2.40 to 2.54 Å, where Cd had 4 Se at 2.64 Å, and lies 0.5 Å off the site, and 2 Se atoms have moved 0.9 to 1.1 Å off their sites, and two Se have formed a bond of 2.44 Å.", "These further numbers aren't settled. Another state at a charge of 0 isn't counted, since a carrier has a wide orbital, which in so small a cell gains too much by exchange with itself. If it is counted, then by HSE06's own states, at +1, 0 and −1, (0/−1) lies 0.08 eV inside the valence band. The energy of so spread a hole depends on the cell. At its one k-point, the perfect crystal's highest filled level lies 0.41 eV below the valence-band top, and the hole gains up to 0.10 eV by exchange with itself.", "No starting structure put a second hole into the first one's distortion, so a state with two may lie lower than any here, which would deepen its level or add one.", "A shallow level's depth isn't the hybrid's own, since the model takes its mass and permittivity from the study in r²SCAN. The level (+1/0) lies so near the valence-band top that the charge +1 may not be stable."]}, "run_times": {"this_property": ["Our DFT code, r²SCAN single point, 2 runs (6 atoms): 7 s (64 k-points) and 7 s (243 k-points) on 4 vCPUs.", "Our DFT code, r²SCAN single point with band energies (6 atoms, 64 k-points, bands at 78 k-points): 6 s on 16 vCPUs (AMD EPYC).", "Our DFT code, r²SCAN single point with band energies, 2 runs (6 atoms, bands at 4 k-points): 8 s (64 k-points) and 11 s (135 k-points) on 4 vCPUs.", "Our DFT code, HSE06 single point (6 atoms, 135 k-points): 52 s on 16 vCPUs (AMD EPYC).", "Our DFT code, r²SCAN DFPT Γ-point phonons, permittivity and Born charges with their ground state (6 atoms, 144 k-points, 576-point k-mesh for the density and further k-points of its own for the field's response): 87 s on 16 vCPUs (AMD EPYC).", "pydefect, finite-size charge corrections, 15 runs: 2 to 3 s each on 4 vCPUs, summing to 41 s.", "Its runs, timed or not, include those on the perfect crystal, and the semilocal search for the defect's structures."]}}